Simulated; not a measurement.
{"formula": "RbHf2Br9", "space_group": "P2/c", "property": "relaxed structure and formation energy", "method": {"name": "r²SCAN+rVV10", "program": "dft", "known_error": "On compounds with a large volume per atom in our tests, it missed measured formation enthalpies by 0.06 eV per atom and volumes by 1.7% on average. Its competing phases and elements may have used one too. Put on one zero, their energies agreed within 0.13 meV per atom in nine of ten, but about one magnetic run in fifty ended in another state."}, "notes": ["A learned potential took the relaxation's first steps, and DFT finished it. No distortion of lower symmetry was looked for, except any that an order of spins or orbitals brings, so the crystal may be unstable against one.", "The values with spin–orbit coupling rest on a further run, with no atom moved. All the others leave it out.", "The hull is built from a list of measured and predicted phases of these elements, in the same method. Most of those were relaxed by a learned potential and then loosely by DFT, which in a few left the potential's cell as it was.", "In our tests the cohesive energies of 22 transition metals missed by 0.4 eV per atom on average, and a compound carries its elements' errors in proportion.", "A label such as Br1 counts that element's sites, in the structure's order.", "The formation energy is relative to bcc Rb, hcp Hf and solid Br₂.", "Our list of phases has no other structure of this formula, so none was compared.", "The gap of a halide in r²SCAN+rVV10 is typically 25 to 35% too narrow, by our tests."], "structure": {"cell": {"a": 9.884, "b": 6.639, "c": 12.816, "beta": 112.66}, "sites": [["Rb", "2e", 0, 0.0885, 0.25], ["Hf", "4g", 0.3222, 0.2433, 0.6315], ["Br", "2f", 0.5, 0.4535, 0.25], ["Br", "4g", 0.1034, 0.3977, 0.6552], ["Br", "4g", 0.2001, 0.0884, 0.0548], ["Br", "4g", 0.2904, 0.4007, 0.4469], ["Br", "4g", 0.4124, 0.0873, 0.8464]], "relaxed_in": "r²SCAN+rVV10", "before_relaxation": {"source": "a calculated one from the Materials Project", "space_group": "P2/c", "cell": {"a": 10.121, "b": 6.868, "c": 13.03, "beta": 113.5}, "sites": [["Rb", "2e", 0, 0.086, 0.25], ["Hf", "4g", 0.3223, 0.2387, 0.6331], ["Br", "2f", 0.5, 0.4685, 0.25], ["Br", "4g", 0.1102, 0.3879, 0.6576], ["Br", "4g", 0.2018, 0.082, 0.0576], ["Br", "4g", 0.286, 0.3918, 0.4503], ["Br", "4g", 0.418, 0.0891, 0.8461]]}}, "values": {"formation_energy_eV_per_atom": -1.677, "energy_above_hull_meV_per_atom": 3, "cohesive_energy_eV_per_atom": 3.97, "band_gap_eV": 3.35, "gap_is_direct": false, "least_direct_gap_eV": 3.48, "density_g_per_cm3": 4.97, "volume_Å3_per_atom": 32.33, "magnetic_order": "none", "formation_energy_with_spin_orbit_eV_per_atom": -1.673, "band_gap_with_spin_orbit_eV": 3.28, "least_direct_gap_with_spin_orbit_eV": 3.35, "dimensions_of_bonding": 3, "is_polar": false, "nearest_neighbours_Å": {"Hf–Br": 2.49, "Rb–Br": 3.65}, "neighbours": {"Rb": "12 Br at 3.65 to 3.95 Å [RbBr₁₂ anticuboctahedron]", "Hf": "6 Br at 2.49 to 2.75 Å [HfBr₆ octahedron, uneven bonds, angles 80 to 98°]", "Br1": "2 Hf at 2.72 Å (84° apart)", "Br2 and Br3": "1 Hf at 2.51 to 2.52 Å and 2 Rb at 3.73 to 3.89 Å", "Br4": "1 Hf at 2.49 Å and 1 Rb at 3.65 Å", "Br5": "2 Hf at 2.73 and 2.75 Å (84° apart) and 1 Rb at 3.95 Å"}, "shortest_distances_of_other_pairs_Å": {"Hf–Hf": 3.65}, "lowest_mixture_of_other_formulas": [{"formula": "HfBr4", "space_group": "P2/c", "share_of_atoms": 0.625, "formation_energy_eV_per_atom": -1.57, "structure_is_by_analogy": true}, {"formula": "Rb2HfBr6", "space_group": "Fm-3m", "share_of_atoms": 0.375, "formation_energy_eV_per_atom": -1.863, "structure_is_by_analogy": true}], "energy_above_that_mixture_meV_per_atom": 3}, "notes_on_the_results": {"notes": ["Through its 6 Br, Hf shares a face with 1 Hf. That count leaves out Rb.", "No moments survive from a start with parallel spins.", "The band gap is indirect, from a point near k = (0, 0.42, 0) to the zone-boundary point k = (0.5, 0, 0). The least direct gap lies at a point near k = (0.42, 0.2, 0.07). Here k is in the reciprocal axes of the conventional cell."]}, "run_times": {"relaxation_and_ground_state": ["r²SCAN+rVV10 single point (24 atoms, 12 k-points, spin-polarised): 14 s on 16 vCPUs (AMD EPYC).", "r²SCAN+rVV10 single point (24 atoms, 12 k-points): 19 s on 4 vCPUs (AMD EPYC).", "r²SCAN+rVV10 relaxation, 2 runs (24 atoms): 16 s (48 k-points, 2 steps) and 20 s (12 k-points, 6 steps) on 16 vCPUs (AMD EPYC).", "r²SCAN+rVV10 single point with band energies, 3 runs (24 atoms, 12 k-points): from 13 s (bands at 15 k-points) to 24 s (bands at 44 k-points) on 16 vCPUs (AMD EPYC), summing to 54 s.", "r²SCAN+rVV10+SOC single point with band energies (24 atoms, 12 k-points, bands at 14 k-points): 31 s on 16 vCPUs (AMD EPYC).", "Together these used 37 vCPU-minutes."]}}